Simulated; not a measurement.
{"series": "recombinative desorption, as the reaction changes (crystal: Si; face: (001)-2×1 with unrebonded SB steps; cover of the other sites: H; site: two neighbouring atoms of a step's edge; site's atoms: Ge and Ge)", "what_changes": "the reaction", "about": "These values are gathered from the members' own records, and the series may have further members that aren't given here. A pair of members is compared in the methods that have both. The methods disagree on it if two put it in opposite orders, each by more than any stated margin, and it's otherwise too close to tell if one is within that margin. Signs are counted likewise. A percentage is null where the mean size is within the margin. Agreement between methods doesn't show that they're right.", "quantities": [{"quantity": "the barrier from the lowest earlier minimum on the surface to the saddle, in eV", "methods_and_checks": ["Plane-wave PAW DFT on slabs in the DFT code, with no zero-point terms. A learned potential proposed the structures, r²SCAN+rVV10 converged them, and any other method is a single point on those. This sort of step missed our check against measurements. Against 6 measured barriers to the desorption of H₂ from Si, Ge and diamond, and of HCl and HBr from Ge, with zero-point terms added and the lowest of our mechanisms for each, r²SCAN+rVV10 was off by 0.33 eV on average (15% of their mean size), and too high in 4. On the same structures the error was 0.34 eV (15%) in HSE06-D3(BJ), 0.43 eV (19%) in rev-vdW-DF2, 0.49 eV (21%) in RPBE. Of 8 differences over 0.3 eV between those cases, r²SCAN+rVV10 had the right sign in 8, and was off by 0.63 eV (39%) on average. Most of the references rest on desorption peaks with an assumed prefactor, and are uncertain by about 15%. The largest misses, on diamond, are each for one mechanism. RPBE has no dispersion term, so can put a state that dispersion binds, as it does a large adsorbed molecule, far too high. The methods' agreement is therefore also counted without it. A value “on a cluster” is a hybrid's on the slab, corrected to the named method on a cluster that is cut from it, and so isn't independent of that hybrid's."], "members": [{"member": "Br* + H* → HBr(g), at two neighbouring atoms of a step's edge (Ge–Br and Ge–H)", "note": "Its own record lists a doubt. Its saddle is very loose, or another motion's.", "r²SCAN+rVV10": 2.42, "CCSD(T) on a cluster": 2.67, "HSE06-D3(BJ)": 2.44, "rev-vdW-DF2": 2.1, "RPBE": 1.82, "ωB97M-V on a cluster": 2.62}, {"member": "CH₃* + H* → CH₄(g), at two neighbouring atoms of a step's edge (Ge–CH₃ and Ge–H)", "note": "Its own record lists a doubt.", "r²SCAN+rVV10": 2.48, "CCSD(T) on a cluster": 2.82, "HSE06-D3(BJ)": 2.57, "rev-vdW-DF2": 2.26, "RPBE": 2.34, "ωB97M-V on a cluster": 2.82}, {"member": "Cl* + H* → HCl(g), at two neighbouring atoms of a step's edge (Ge–Cl and Ge–H)", "note": "Its own record lists a doubt. Its saddle is very loose, or another motion's.", "r²SCAN+rVV10": 2.25, "CCSD(T) on a cluster": 2.31, "HSE06-D3(BJ)": 2.22, "rev-vdW-DF2": 1.97, "RPBE": 1.96, "ωB97M-V on a cluster": 2.23}, {"member": "H* + H* → H₂(g), at two neighbouring atoms of a step's edge (Ge–H and Ge–H)", "note": "Its own record lists a doubt.", "r²SCAN+rVV10": 1.9, "HSE06-D3(BJ)": 1.92, "rev-vdW-DF2": 1.58, "RPBE": 1.65, "ωB97M-V on a cluster": 2.25}], "agreement": {"margin": 0.03, "all methods but CCSD(T) on a cluster and RPBE and ωB97M-V on a cluster": {"on_each_member's_sign": {"agree": 4, "disagree": 0}, "on_each_pair's_order": {"agree": 6, "disagree": 0}}, "all methods": {"on_each_member's_sign": {"agree": 4, "disagree": 0}, "on_each_pair's_order": {"agree": 4, "disagree": 1, "too_close_to_tell": 1}}, "HSE06-D3(BJ) against r²SCAN+rVV10": {"on_each_member's_sign": {"agree": 4, "disagree": 0}, "on_each_pair's_order": {"agree": 6, "disagree": 0}, "mean_difference": 0.025, "mean_absolute_difference_as_percent_of_the_mean_size": 1.8, "mean_absolute_difference_in_changes_between_members_as_percent_of_their_mean_size": 18.8}, "rev-vdW-DF2 against r²SCAN+rVV10": {"on_each_member's_sign": {"agree": 4, "disagree": 0}, "on_each_pair's_order": {"agree": 6, "disagree": 0}, "mean_difference": -0.285, "mean_absolute_difference_as_percent_of_the_mean_size": 12.6, "mean_absolute_difference_in_changes_between_members_as_percent_of_their_mean_size": 17.8}, "RPBE against r²SCAN+rVV10": {"on_each_member's_sign": {"agree": 4, "disagree": 0}, "on_each_pair's_order": {"agree": 5, "disagree": 1}, "mean_difference": -0.32, "mean_absolute_difference_as_percent_of_the_mean_size": 14.1, "mean_absolute_difference_in_changes_between_members_as_percent_of_their_mean_size": 74.3}, "ωB97M-V on a cluster against r²SCAN+rVV10": {"on_each_member's_sign": {"agree": 4, "disagree": 0}, "on_each_pair's_order": {"agree": 5, "disagree": 0, "too_close_to_tell": 1}, "mean_difference": 0.218, "mean_absolute_difference_as_percent_of_the_mean_size": 10.1, "mean_absolute_difference_in_changes_between_members_as_percent_of_their_mean_size": 65.4}, "CCSD(T) on a cluster against r²SCAN+rVV10": {"on_each_member's_sign": {"agree": 3, "disagree": 0}, "on_each_pair's_order": {"agree": 3, "disagree": 0}, "mean_difference": 0.217, "mean_absolute_difference_as_percent_of_the_mean_size": 9.1, "mean_absolute_difference_in_changes_between_members_as_percent_of_their_mean_size": 121.7}}}, {"quantity": "the largest rise on the whole way from the reactants to the products, any desorption included, in eV", "methods_and_checks": ["Plane-wave PAW DFT on slabs in the DFT code, with no zero-point terms. A learned potential proposed the structures, r²SCAN+rVV10 converged them, and any other method is a single point on those. This sort of step missed our check against measurements. Against 6 measured barriers to the desorption of H₂ from Si, Ge and diamond, and of HCl and HBr from Ge, with zero-point terms added and the lowest of our mechanisms for each, r²SCAN+rVV10 was off by 0.33 eV on average (15% of their mean size), and too high in 4. On the same structures the error was 0.34 eV (15%) in HSE06-D3(BJ), 0.43 eV (19%) in rev-vdW-DF2, 0.49 eV (21%) in RPBE. Of 8 differences over 0.3 eV between those cases, r²SCAN+rVV10 had the right sign in 8, and was off by 0.63 eV (39%) on average. Most of the references rest on desorption peaks with an assumed prefactor, and are uncertain by about 15%. The largest misses, on diamond, are each for one mechanism. RPBE has no dispersion term, so can put a state that dispersion binds, as it does a large adsorbed molecule, far too high. The methods' agreement is therefore also counted without it. A value “on a cluster” is a hybrid's on the slab, corrected to the named method on a cluster that is cut from it, and so isn't independent of that hybrid's."], "members": [{"member": "Br* + H* → HBr(g), at two neighbouring atoms of a step's edge (Ge–Br and Ge–H)", "note": "Its own record lists a doubt.", "r²SCAN+rVV10": 2.54, "HSE06-D3(BJ)": 2.64, "rev-vdW-DF2": 2.45, "RPBE": 1.88}, {"member": "CH₃* + H* → CH₄(g), at two neighbouring atoms of a step's edge (Ge–CH₃ and Ge–H)", "note": "Its own record lists a doubt.", "r²SCAN+rVV10": 2.48, "CCSD(T) on a cluster": 2.82, "HSE06-D3(BJ)": 2.57, "rev-vdW-DF2": 2.26, "RPBE": 2.34, "ωB97M-V on a cluster": 2.82}, {"member": "Cl* + H* → HCl(g), at two neighbouring atoms of a step's edge (Ge–Cl and Ge–H)", "note": "Its own record lists a doubt.", "r²SCAN+rVV10": 2.4, "HSE06-D3(BJ)": 2.44, "rev-vdW-DF2": 2.31, "RPBE": 1.96}, {"member": "H* + H* → H₂(g), at two neighbouring atoms of a step's edge (Ge–H and Ge–H)", "note": "Its own record lists a doubt.", "r²SCAN+rVV10": 1.9, "HSE06-D3(BJ)": 1.92, "rev-vdW-DF2": 1.63, "RPBE": 1.65, "ωB97M-V on a cluster": 2.25}], "agreement": {"margin": 0.03, "all methods but RPBE and CCSD(T) on a cluster and ωB97M-V on a cluster": {"on_each_member's_sign": {"agree": 4, "disagree": 0}, "on_each_pair's_order": {"agree": 5, "disagree": 1}}, "all methods": {"on_each_member's_sign": {"agree": 4, "disagree": 0}, "on_each_pair's_order": {"agree": 3, "disagree": 3}}, "HSE06-D3(BJ) against r²SCAN+rVV10": {"on_each_member's_sign": {"agree": 4, "disagree": 0}, "on_each_pair's_order": {"agree": 6, "disagree": 0}, "mean_difference": 0.0625, "mean_absolute_difference_as_percent_of_the_mean_size": 2.7, "mean_absolute_difference_in_changes_between_members_as_percent_of_their_mean_size": 14.5}, "rev-vdW-DF2 against r²SCAN+rVV10": {"on_each_member's_sign": {"agree": 4, "disagree": 0}, "on_each_pair's_order": {"agree": 5, "disagree": 1}, "mean_difference": -0.167, "mean_absolute_difference_as_percent_of_the_mean_size": 7.2, "mean_absolute_difference_in_changes_between_members_as_percent_of_their_mean_size": 33.5}, "RPBE against r²SCAN+rVV10": {"on_each_member's_sign": {"agree": 4, "disagree": 0}, "on_each_pair's_order": {"agree": 4, "disagree": 2}, "mean_difference": -0.373, "mean_absolute_difference_as_percent_of_the_mean_size": 16.0, "mean_absolute_difference_in_changes_between_members_as_percent_of_their_mean_size": 87.5}, "ωB97M-V on a cluster against r²SCAN+rVV10": {"on_each_member's_sign": {"agree": 2, "disagree": 0}, "on_each_pair's_order": {"agree": 1, "disagree": 0}, "mean_difference": 0.345, "mean_absolute_difference_as_percent_of_the_mean_size": 15.8, "mean_absolute_difference_in_changes_between_members_as_percent_of_their_mean_size": 1.7}}}, {"quantity": "the reaction energy, in eV", "methods_and_checks": ["Plane-wave PAW DFT on slabs in the DFT code, with no zero-point terms. A learned potential proposed the structures, r²SCAN+rVV10 converged them, and any other method is a single point on those. This sort of step missed our check against measurements. Against 6 measured barriers to the desorption of H₂ from Si, Ge and diamond, and of HCl and HBr from Ge, with zero-point terms added and the lowest of our mechanisms for each, r²SCAN+rVV10 was off by 0.33 eV on average (15% of their mean size), and too high in 4. On the same structures the error was 0.34 eV (15%) in HSE06-D3(BJ), 0.43 eV (19%) in rev-vdW-DF2, 0.49 eV (21%) in RPBE. Of 8 differences over 0.3 eV between those cases, r²SCAN+rVV10 had the right sign in 8, and was off by 0.63 eV (39%) on average. Most of the references rest on desorption peaks with an assumed prefactor, and are uncertain by about 15%. The largest misses, on diamond, are each for one mechanism. RPBE has no dispersion term, so can put a state that dispersion binds, as it does a large adsorbed molecule, far too high. The methods' agreement is therefore also counted without it. A value “on a cluster” is a hybrid's on the slab, corrected to the named method on a cluster that is cut from it, and so isn't independent of that hybrid's."], "members": [{"member": "Br* + H* → HBr(g), at two neighbouring atoms of a step's edge (Ge–Br and Ge–H)", "note": "Its own record lists a doubt.", "r²SCAN+rVV10": 2.54, "HSE06-D3(BJ)": 2.64, "rev-vdW-DF2": 2.45, "RPBE": 1.88}, {"member": "CH₃* + H* → CH₄(g), at two neighbouring atoms of a step's edge (Ge–CH₃ and Ge–H)", "note": "Its own record lists a doubt.", "r²SCAN+rVV10": 1.26, "HSE06-D3(BJ)": 1.34, "rev-vdW-DF2": 1.2, "RPBE": 0.69}, {"member": "Cl* + H* → HCl(g), at two neighbouring atoms of a step's edge (Ge–Cl and Ge–H)", "note": "Its own record lists a doubt.", "r²SCAN+rVV10": 2.4, "HSE06-D3(BJ)": 2.44, "rev-vdW-DF2": 2.31, "RPBE": 1.79}, {"member": "H* + H* → H₂(g), at two neighbouring atoms of a step's edge (Ge–H and Ge–H)", "note": "Its own record lists a doubt.", "r²SCAN+rVV10": 1.74, "HSE06-D3(BJ)": 1.8, "rev-vdW-DF2": 1.63, "RPBE": 1.41}], "agreement": {"margin": 0.03, "all methods but RPBE": {"on_each_member's_sign": {"agree": 4, "disagree": 0}, "on_each_pair's_order": {"agree": 6, "disagree": 0}}, "all methods": {"on_each_member's_sign": {"agree": 4, "disagree": 0}, "on_each_pair's_order": {"agree": 6, "disagree": 0}}, "HSE06-D3(BJ) against r²SCAN+rVV10": {"on_each_member's_sign": {"agree": 4, "disagree": 0}, "on_each_pair's_order": {"agree": 6, "disagree": 0}, "mean_difference": 0.07, "mean_absolute_difference_as_percent_of_the_mean_size": 3.5, "mean_absolute_difference_in_changes_between_members_as_percent_of_their_mean_size": 4.4}, "rev-vdW-DF2 against r²SCAN+rVV10": {"on_each_member's_sign": {"agree": 4, "disagree": 0}, "on_each_pair's_order": {"agree": 6, "disagree": 0}, "mean_difference": -0.0875, "mean_absolute_difference_as_percent_of_the_mean_size": 4.4, "mean_absolute_difference_in_changes_between_members_as_percent_of_their_mean_size": 3.3}, "RPBE against r²SCAN+rVV10": {"on_each_member's_sign": {"agree": 4, "disagree": 0}, "on_each_pair's_order": {"agree": 6, "disagree": 0}, "mean_difference": -0.542, "mean_absolute_difference_as_percent_of_the_mean_size": 27.3, "mean_absolute_difference_in_changes_between_members_as_percent_of_their_mean_size": 22.9}}}]}